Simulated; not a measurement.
{"property": "core-level binding energies and their shifts (XPS)", "surface": "bare Ge(100), with buckled dimers (p(2×2))", "species": "iPrOH (isopropanol), adsorbed whole. Its O is bonded to 1 Ge of the surface.", "structure_from": "r²SCAN+rVV10 in our DFT code relaxed it, after a search with a learned potential. It's the lowest structure found in which the adsorbate stays whole, and its reactions, which may lead lower, weren't searched for. In that functional it lies at -1.06 eV from the clean slab and the free adsorbate.", "series": ["Core levels after adsorption of water and the alcohols, ROH, on bare Ge(100), with buckled dimers (p(2×2)), changing the group R", "Core levels after adsorption of iPrOH on the bare (100) faces of group IV, changing the crystal", "Core levels after adsorption of iPrOH on Ge(100), changing how the surface is ended"], "slab": "The slab was cut from the bulk crystal, with 7 atomic layers and an H-capped back. The lowest 2 layers and their H are held. Here its cell has 56 Ge, 24 H, 3 C and O in all, on 1.28 nm², which makes 0.78 of the added species per nm². The p(2×2) buckling stands in for the real face's closely related c(4×2).", "definition": "A binding energy is the energy that takes one electron out of that atom's core shell, with the other electrons relaxed and the nuclei held, as in the main line of an X-ray photoelectron spectrum (XPS). It counts from the clean face's vacuum level, with the substrate's own lines held where they are on the clean face, as spectra are aligned in practice. A measured spectrum counts from the sample's Fermi level, and so lies several eV lower, so it's the distances between the lines here, the substrate's included, that compare with one. A shift is this line less the other, so that a positive one is a higher binding energy. Its initial-state part is the change in the depth of the shell's Kohn–Sham level without a hole, and its final-state part is the rest, which is negative where the hole is better screened. Satellites, multiplets and vibrations are left out.", "method": "Plane-wave PAW DFT in VASP 6.6.1, in r²SCAN, HSE06 and PBEsol, all on that one structure, with a cutoff of 450 eV, real-space projectors, Gaussian smearing of 0.05 eV, a shifted 2×2 mesh, and the Coulomb kernel cut off across the vacuum. The PAW files are Ge_d, H, C and O. Each energy is the difference of two self-consistent total energies, with and without the hole (ΔSCF). The hole is spherical and has no spin, and the rest of the core is frozen. The runs have no spin. The electron leaves the slab. Our own classical correction turns the thin slab, with a hole in every cell, into a thick solid with one hole. It treats the hole as a charge in a layered dielectric (after Komsa and Pasquarello, Phys. Rev. Lett. 110, 095505, 2013), whose permittivity is the slab's own answer to a field in r²SCAN. With a hole the bands' fillings are held, with few or no empty bands, so VASP's warnings of too few bands and of their order are expected. The energy is minimised until a step gains under 3 meV, or for at most 16 steps (twice, if those still gain over 30), in PBEsol from the ground state's orbitals, and then in each other functional from the last one's. That aims at the state which grows out of the ground state, though where the hole pulls an empty level down, electrons can drift into it. Ge's 3d shell is in the valence, so a hole in its 3p shell stands in for one in 3d. HSE06 took one point of that mesh, plus r²SCAN's change from there to the whole mesh. Charges are Bader's, from critic2, and count the hole's own. They're only a rough guide to a shift, since a hole makes its atom's basin swell, and the border between two atoms of one element moves easily. So a species' gain of Bader electrons overstates what the hole draws from the slab, most of all where its atom is bonded to the surface. A bond here is a distance within about 0.4 Å of the sum of two covalent radii.", "scale": "The calculation gives only differences, so each functional is made to match one measured line of each element, which no shift depends on: O 1s at 539.9 eV in H2O gas (as given by Ozaki et al., 2016); C 1s at 290.84 eV in CH4 gas (as given by Wang and Chong, 2025); Ge 3d5/2 at 36.85 eV in GeH4 gas (our estimate from the unresolved doublet's 36.9 eV in Perry and Jolly, 1973, on a later calibration).", "known_errors": "Our lab check was on bare and ended faces of Si, Ge, diamond and SiC, small organic molecules on Si and Ge, and bare III–V faces. r²SCAN missed 31 measured shifts between two lines of one element in one sample by 0.12 eV on average, or 25% of their mean size (HSE06 by 0.12 eV and PBEsol by 0.14 eV), and by 0.6 at most, and had the right sign in 24 of the 25 of 0.2 eV or more. It missed 6 distances between lines of unlike elements by 0.17 eV on average, or 0.06% (HSE06 by 0.16 eV and PBEsol by 0.24 eV), and by 0.3 at most. In a change of those from one species or surface to another it missed by 0.23 eV, or 25% of the changes' mean size. That met our own marks. On the molecules by which we chose the PAW files, r²SCAN's shifts differed on average from those of all-electron PySCF, whose whole core relaxes, by 0.03 eV for O (2%; 8 molecules; 0.05 eV in the final-state part alone), 0.05 eV for C (1%; 10 molecules; 0.03 eV in the final-state part alone) and 0.04 eV for Ge (1%; 5 molecules; 0.10 eV in the final-state part alone). In tests on a few insulators and semiconductors, a line moved by 0.03 eV on average and 0.16 at most with the holes twice as far apart, at the same coverage (21 holes, in PBEsol); by 0.03 eV on average and 0.10 at most with a thicker slab (9 holes, in PBEsol); by 0.01 eV on average and 0.08 at most with a finer k-mesh (15 holes, in PBEsol); by 0.03 eV on average and 0.13 at most with a cutoff of 600 eV and exact projectors (9 holes, in r²SCAN). No shift of a surface species from a free molecule was checked against measurements, and such a one also has the error of the face's vacuum level. The lines are for this coverage, and include the field of the species in the other cells. In three PBEsol tests outside metals, a quarter of the coverage moved a line by 0.14 to 0.37 eV, or 14 to 27% of the species' change to the vacuum level. A line also depends on its structure: bonds 0.02 Å shorter moved one molecule's Hf 4f by 0.22 eV.", "substrate": {"about": "Its own lines are of a hole on one atom near the clean slab's middle, which is only 4 Å under its outermost atoms, moved by their initial-state shifts to the mean of that element's atoms there.", "binding_energy_eV": {"Ge 3d5/2": {"r²SCAN": 33.8, "HSE06": 33.82, "PBEsol": 33.82}}, "standard_deviation_of_those_atoms'_levels_in_r²SCAN_eV": {"Ge": 0.07}, "electronic_permittivity_in_the_slab's_middle_in_r²SCAN": 16.3, "change_of_the_vacuum_level_from_the_clean_face's_in_r²SCAN_eV": -0.56}, "lines": [{"line": "O 1s", "atom": "O1", "which_is": "O in iPrOH, bonded to H and C, and to Ge of the surface", "atoms_like_it_with_itself": 1, "bond_lengths_ang": {"H": [0.97], "C": [1.48], "surface Ge": [2.12]}, "height_over_the_clean_face's_outermost_heavy_atom_ang": 1.3, "binding_energy_eV": {"r²SCAN": 538.4, "HSE06": 538.37, "PBEsol": 538.33}, "shifts": [{"from": "free iPrOH's O bonded to H and C", "eV": {"r²SCAN": -0.1, "HSE06": -0.12, "PBEsol": -0.23}, "initial-state_part_in_r²SCAN_eV": 2.78, "final-state_part_in_r²SCAN_eV": -2.88}], "in_r²SCAN": {"bader_charge_without_and_with_the_hole_e": [-1.18, -0.78], "species'_gain_of_bader_electrons_with_the_hole": 0.26, "correction_for_the_hole's_images_already_included_eV": 2.44}}, {"line": "C 1s", "atom": "C2", "which_is": "C in iPrOH, bonded to H, O and 2 C", "atoms_like_it_with_itself": 1, "bond_lengths_ang": {"H": [1.1], "O": [1.48], "C": [1.51, 1.51]}, "height_over_the_clean_face's_outermost_heavy_atom_ang": 1.4, "doubt": "Its energy was slow to settle, probably as electrons drifted into a level that the hole pulls down. So every functional's value may include some or all of that transfer, and a measured line may be split, or lie higher. ", "binding_energy_eV": {"r²SCAN": 291.71, "HSE06": 291.76, "PBEsol": 291.63}, "shifts": [{"from": "free iPrOH's C bonded to H, O and 2 C", "eV": {"r²SCAN": -0.55, "HSE06": -0.54, "PBEsol": -0.68}, "initial-state_part_in_r²SCAN_eV": 1.48, "final-state_part_in_r²SCAN_eV": -2.03}], "in_r²SCAN": {"bader_charge_without_and_with_the_hole_e": [0.39, -0.65], "species'_gain_of_bader_electrons_with_the_hole": 0.2, "correction_for_the_hole's_images_already_included_eV": 2.55}}, {"line": "C 1s", "atom": "C3", "which_is": "C in iPrOH, bonded to 3 H and C", "atoms_like_it_with_itself": 2, "bond_lengths_ang": {"H": [1.09, 1.09, 1.09], "C": [1.51]}, "height_over_the_clean_face's_outermost_heavy_atom_ang": 1.9, "binding_energy_eV": {"r²SCAN": 289.82, "HSE06": 289.8, "PBEsol": 289.74}, "shifts": [{"from": "free iPrOH's C bonded to 3 H and C", "eV": {"r²SCAN": -0.74, "HSE06": -0.77, "PBEsol": -0.85}, "initial-state_part_in_r²SCAN_eV": 1.04, "final-state_part_in_r²SCAN_eV": -1.78}], "in_r²SCAN": {"bader_charge_without_and_with_the_hole_e": [-0.03, -1.13], "species'_gain_of_bader_electrons_with_the_hole": 0.15, "range_of_the_like_atoms'_initial-state_shifts_from_this_one_eV": [0.0, 0.25], "correction_for_the_hole's_images_already_included_eV": 2.7}}, {"line": "Ge 3d5/2", "atom": "Ge4", "which_is": "surface Ge bonded to 3 Ge, and to O of the species", "atoms_like_it_with_itself": 1, "bond_lengths_ang": {"Ge": [2.47, 2.47, 2.56], "species O": [2.12]}, "height_over_the_clean_face's_outermost_heavy_atom_ang": -0.6, "binding_energy_eV": {"r²SCAN": 34.27, "HSE06": 34.35, "PBEsol": 34.24}, "shifts": [{"from": "the substrate's own line", "eV": {"r²SCAN": 0.47, "HSE06": 0.53, "PBEsol": 0.42}, "initial-state_part_in_r²SCAN_eV": 0.37, "final-state_part_in_r²SCAN_eV": 0.1}], "in_r²SCAN": {"bader_charge_without_and_with_the_hole_e": [0.27, 0.07], "correction_for_the_hole's_images_already_included_eV": 2.17}}], "agreement_of_the_functionals": {"shifts_whose_sign_they_agree_on": 3, "shifts_whose_sign_they_disagree_on": 0, "other_shifts_within_0.1_eV_of_zero_in_one_or_more": 1, "their_mean_span": "0.12 eV, or 26% of the shifts' mean size"}, "clean_face's_top_atoms'_binding_energies_in_r²SCAN_eV": ["Ge bonded to 3 Ge, 0.0 Å deep: 33.29", "Ge bonded to 4 Ge, 1.6 Å deep: 33.65", "Ge bonded to 3 Ge, 0.8 Å deep: 33.86"], "structure": {"about": "In Å, with z along the outward normal. The atoms with lines are numbered, and the rest of the species and the slab's nearest atoms follow.", "cell_ang": [[11.313, 0.0, 0.0], [0.0, 11.313, 0.0], [0.0, 0.0, 24.0]], "atoms": ["O1 0.00 0.00 0.00", "C2 -0.94 1.14 0.16", "C3 -0.12 2.30 0.67", "Ge4 0.83 -0.32 -1.92", "C -2.05 0.72 1.08", "H 0.28 2.08 1.66", "H 0.71 2.52 -0.01", "H -0.76 3.18 0.72", "H -1.34 1.35 -0.84", "H -2.59 -0.14 0.68", "H -1.66 0.47 2.07", "H -2.76 1.54 1.18", "H -0.51 -0.82 0.13", "Ge -1.22 -1.22 -2.96", "Ge 1.75 1.78 -2.86", "Ge 2.57 -2.07 -1.25", "Ge -3.15 3.66 -1.30", "Ge -2.17 -2.89 -1.32", "Ge 3.47 2.75 -1.28", "Ge 2.98 0.36 -4.46", "Ge -4.04 1.91 -2.89", "Ge 0.17 -2.50 -4.51"]}, "run_times": ["the ground state of a slab in VASP, in PBEsol and then r²SCAN, with its answer to a field (84 atoms): 1,283 s on 16 vCPUs (AMD EPYC).", "the ground state of a slab in VASP, in PBEsol and then r²SCAN and then HSE06 (84 atoms): 2,088 s on 16 vCPUs (AMD EPYC).", "a core hole of a slab in VASP, in PBEsol and then r²SCAN, 4 runs (84 atoms): 429 to 924 s each on 16 vCPUs (AMD EPYC).", "a core hole of a slab in VASP, in PBEsol and then r²SCAN and then HSE06, 4 runs (84 atoms): 1,133 to 1,966 s each on 16 vCPUs (AMD EPYC, Intel Xeon)."]}